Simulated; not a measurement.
{"formula": "Ag2HgIrF8", "space_group": "P2/m", "property": "relaxed structure and formation energy", "method": {"name": "r²SCAN", "program": "Our DFT code, and our DFT code for spin–orbit coupling, in r²SCAN's locally collinear form", "known_error": "On oxides and halides in our tests, it missed measured formation enthalpies by 0.07 eV per atom and volumes by 1% on average. Its competing phases and elements may have used any of our builds. Put on one zero, their energies agreed within 0.13 meV per atom in nine of ten, but about one magnetic run in fifty ended in another state."}, "notes": ["The values with spin–orbit coupling rest on a further run, with no atom moved and the spins started along c. All the others leave it out. In our tests on six compounds, our DFT code and VASP differed by 0.01 eV per atom on average in the coupling's effect on the formation energy.", "The hull is built from a list of measured and predicted phases of these elements, in the same method. Most of those were relaxed by a learned potential and then loosely by DFT, which in a few left the potential's cell as it was.", "In our tests the cohesive energies of 22 transition metals missed by 0.4 eV per atom on average, and a compound carries its elements' errors in proportion.", "A label such as F1 counts that element's sites, in the structure's order.", "Our list of phases has no other structure of this formula, so none was compared.", "Its gap is called direct or indirect in the zone of the magnetic cell, which is twice as large as the crystal's primitive cell and folds its bands.", "Its two gaps alone don't show whether spin–orbit coupling has inverted the bands.", "The magnetic orders were compared without spin–orbit coupling, which is strong on Ir, and can change which is lowest.", "r²SCAN can choose the wrong magnetic order, or give one to a crystal that really has none."], "caution": "Some of these results are doubtful; see the notes after them.", "values": {"formation_energy_eV_per_atom": -1.507, "energy_above_hull_meV_per_atom": 12, "cohesive_energy_eV_per_atom": 3.2, "band_gap_eV": 0.32, "gap_is_direct": false, "least_direct_gap_eV": 0.36, "density_g_per_cm3": 6.87, "volume_Å3_per_atom": 15.31, "magnetic_order": "antiferromagnetic", "kind_of_order_is_decided_in_this_method": true, "net_moment_μB_per_formula_unit": 0.0, "formation_energy_with_spin_orbit_eV_per_atom": -1.528, "band_gap_with_spin_orbit_eV": 0.49, "dimensions_of_bonding": 3, "is_polar": false, "nearest_neighbours_Å": {"Ir–F": 1.93, "Hg–F": 2.06, "Ag–F": 2.39}, "neighbours": {"Ag": "6 F (2 at 2.39, 2 at 2.41 and 2 at 2.44 Å) [AgF₆ octahedron, angles 72 to 106°]", "Hg": "6 F (2 at 2.06 and 4 at 2.58 Å, the nearest two 180° apart)", "Ir": "6 F (2 at 1.93 and 4 at 1.96 Å) [IrF₆ octahedron, angles 83 to 97°]", "F1": "1 Hg at 2.06 Å and 2 Ag at 2.39 Å", "F2": "1 Ir at 1.93 Å and 2 Ag at 2.41 Å", "F3": "1 Ir at 1.96 Å, 1 Ag at 2.44 Å and 1 Hg at 2.58 Å"}, "shortest_distances_of_other_pairs_Å": {"Ag–Ag": 3.6, "Hg–Ir": 3.7, "Ag–Ir": 3.85, "Ag–Hg": 3.91}, "lowest_mixture_of_other_formulas": [{"formula": "Ag2IrF6", "space_group": "P4_2/mnm", "share_of_atoms": 0.75, "formation_energy_eV_per_atom": -1.488, "structure_is_from": "OQMD"}, {"formula": "HgF2", "space_group": "Fm-3m", "share_of_atoms": 0.25, "formation_energy_eV_per_atom": -1.614, "structure_is_from": "the Materials Project"}], "energy_above_that_mixture_meV_per_atom": 12}, "structure": {"cell": {"a": 4.664, "b": 7.41, "c": 5.331, "beta": 94.24}, "sites": [["Ag", "2i", 0, 0.2574, 0], ["Hg", "1g", 0.5, 0, 0.5], ["Ir", "1h", 0.5, 0.5, 0.5], ["F", "2m", 0.1406, 0, 0.2514], ["F", "2n", 0.1502, 0.5, 0.2823], ["F", "4o", 0.3771, 0.3014, 0.7115]], "relaxed_in": "r²SCAN", "before_relaxation": {"source": "a calculated one from the Alexandria database", "space_group": "P2/m", "cell": {"a": 4.997, "b": 7.47, "c": 5.348, "beta": 93.13}, "sites": [["Ag", "2i", 0, 0.2568, 0], ["Hg", "1g", 0.5, 0, 0.5], ["Ir", "1h", 0.5, 0.5, 0.5], ["F", "2m", 0.1756, 0, 0.2305], ["F", "2n", 0.1799, 0.5, 0.2712], ["F", "4o", 0.3584, 0.3016, 0.7025]]}}, "notes_on_the_results": {"notes": ["DFT reaches this structure both by itself and after a learned potential has taken the relaxation's first steps. No distortion of lower symmetry was looked for, except any that an order of spins or orbitals brings, so the crystal may be unstable against one.", "Through its 6 F, Ag shares edges with 2 Ag, and corners with 4 Hg and 4 Ir. Through its 6 F, Hg shares edges with 2 Ir, and corners with 8 Ag. Through its 6 F, Ir shares edges with 2 Hg, and corners with 8 Ag.", "The formation energy is relative to fcc Ag, solid Hg, fcc Ir and F₂ molecules.", "Without a U, the gap in r²SCAN of a compound with moments on an open d shell can be several times too narrow.", "Spin–orbit coupling takes its largest spin moment from 0.46 to 0.03 μB.", "The two runs' gaps are 0.49 eV with the coupling and 0.34 eV without it. The gap with the coupling is given as it stands, so its difference from the ground state's own gap includes the change of PAW data. The spins' common axis was held where it started, and another may be lower in energy.", "With spin–orbit coupling, Ir's spin density can point many ways within each atom, and r²SCAN has no unique form for that. The run with it takes the locally collinear form, which follows the spin's direction at each point. The gap and Ir's spin can depend strongly on that choice, and on the code. The projected form, which is our DFT code's default and takes only the spin along one axis, tends to give narrower gaps, and the multicollinear form wider ones. None is known to be the most accurate. We haven't tested this form's energies or densities of states against another code."]}, "run_times": {"relaxation_and_ground_state": ["The learned potential PET-MAD, first guess at the structure, which DFT may not use (12 atoms): 15 s on 4 vCPUs (Intel Xeon).", "Our DFT code, r²SCAN single point, 3 runs (12 atoms): from 15 s (144 k-points, light settings) to 23 s (48 k-points, spin-polarised) on 4 vCPUs (Intel Xeon), summing to 56 s.", "Our DFT code, r²SCAN single point, 27 runs (spin-polarised): from 6 s (12 atoms, 144 k-points, light settings) to 74 s (24 atoms, 264 k-points) on 16 vCPUs, summing to 9.9 min.", "Our DFT code, r²SCAN relaxation, 8 runs (spin-polarised): from 8 s (12 atoms, 60 k-points, 2 steps) to 2.1 min (24 atoms, 264 k-points, 7 steps) on 16 vCPUs, summing to 7.6 min.", "Our DFT code, r²SCAN single point with band energies, 2 runs (24 atoms, 264 k-points, spin-polarised): 90 s (bands at 119 k-points) and 97 s (bands at 31 k-points) on 16 vCPUs (Intel Xeon).", "Our DFT code, r²SCAN single point with band energies (24 atoms, 45 k-points, bands at 12 k-points, spin-polarised): 46 s on 16 vCPUs (Intel Xeon).", "Our DFT code, r²SCAN+SOC single point with band energies (24 atoms, 45 k-points, bands at 12 k-points, with a search for the band edges over many further k-points): 2.3 min on 16 vCPUs (Intel Xeon).", "Together these used 6.4 vCPU-hours."]}}